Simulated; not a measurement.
{"material": "amorphous SiO₂/largely crystalline HfO₂ with an oxide layer of Po, at 3.6×10¹⁴ cations/cm²", "family": "thinner and thicker dipole layers between amorphous silica and largely crystalline hafnia", "design": {"dopant": "Po", "codopant": null, "share": 50, "cations": 4}, "added_cations_1e14_per_cm2": {"Po": 3.63}, "method": "Learned potentials made this structure. NEP89 quenched the two films, and PET-MAD relaxed them, and then, with every mass set to 25 u, melted the middle of the stack at 5000 K, held it at 3200 K for 4.5 ps, cooled it to 1400 K in 9 ps and then to 100 K, and relaxed it. r²SCAN at 500 eV (PAW, Γ point, dipole correction) then relaxed it for up to 12 steps, towards 0.12 eV/Å. Atoms tagged 0 stayed where the potentials put them, and those tagged 2 moved as one body. The undoped stacks' and crystalline oxides' values were calculated beforehand in the DFT code, with the same PAW files. A threshold shift is the vacuum step of a blank, which is the same stack with a layer of HfO₂, less this stack's. The blank's layer has as many cations as this one. What HSE06 adds to the blank is taken from a blank with eight. No cell was tested for whether bonds still join the silica to the hafnia.", "check_against_measurements": "At this dose the method failed its check. With La, Al and Y, mean shifts from the blank were 0.165 V off, where predicting no shift gives 0.166, though the three came out in the measured order. From the stack with no layer, which wasn't the check's zero, they were 0.05 V off. The measured values were interpolated or scaled from other doses, and the other elements and quantities are unchecked at this one. No measured shift was compared for Po.", "limits": "There is no silicon channel, gate metal or fixed charge, and the layer was put at the interface by hand. The potentials have no explicit long-range electrostatics. PET-MAD's energies favour large dipoles more than r²SCAN's do, so it probably exaggerates differences between layers. The slab's free faces can set its gap. The melt's height is fixed by an assumed volume for each oxide, which the added thickness mostly repeats.", "note": "This is one small glass. Its step scatters from glass to glass by 0.6 to 1.2 V, depending on the layer, so only the mean of many is a prediction. A state's shares are as the DFT code divides it among the atoms, and another division would give other shares.", "zero_of_the_shifts": "The blank only adds HfO₂ to HfO₂, which should shift nothing, yet its vacuum step lies 0.21 ± 0.05 V from that of the stack with no layer, for an unknown cause. So the zero of these shifts is unsure by about that much, and those from the blank were mostly more negative than the measured ones.", "threshold_shift_of_all_cells_V": {"mean": -0.795, "standard_error": 0.072, "cells": 125, "mean_from_the_stack_with_no_layer": -0.567}, "r2SCAN": {"vacuum_step_hafnia_less_silica_eV": -0.683, "slab_gap_eV": 2.551, "highest_filled_state_shares": {"O": 0.95, "Si": 0.0, "Hf": 0.05, "Po": 0.0}, "lowest_empty_state_shares": {"O": 0.44, "Si": 0.01, "Hf": 0.05, "Po": 0.5}, "threshold_shift_V": -1.634, "largest_force_left_eV_per_angstrom": 0.092, "dopants": {"Po": {"effective_coordination_number": 3.21, "oxygen_bond_angstrom": 2.022, "share_of_its_oxygens_on_Si": 0.42, "share_of_its_oxygens_on_Hf": 0.58}}, "Si_O_Si_bridges": 39, "oxygens_on_one_Si": 18, "O_O_bonds": 0}, "structure_from_the_learned_potentials": {"cell_angstrom": [10.5, 10.5, 28.0], "elements": "O O Si O Si O O O O O Si Si O O O O O O O Si O O Si O O O O O Si O O O O Si O Si O Si O O Si O O O Si O O O Si O Si Si Si Si Si O O O O O O O O O Si Si Si Si O Si O Si Hf O O O Hf Hf O O O O O O Hf Hf O O O O O O O O O O O O O O O Hf Hf O O Hf Hf O O Hf Hf O O O Hf O O Hf Hf Hf O Hf O O O O O Hf O O Hf Hf O Hf O O O O Hf Hf O O Hf Hf O O O O O Po O O Po O Po Po", "tags": "000100110111100000111011001101010000010101100100101111111100111110000000112212212121222121111221222222112111122221221122112121122211211112121112111111111111", "positions_angstrom": [[3.497, 2.172, 6.203], [4.709, 10.22, 8.53], [0.591, 2.062, 8.565], [7.343, 2.495, 8.886], [2.102, 1.363, 6.213], [1.678, 7.81, 5.105], [0.82, 1.99, 10.152], [5.757, 2.436, 14.645], [9.574, 1.588, 8.221], [8.346, 0.771, 10.619], [7.015, 3.903, 9.522], [9.238, 5.092, 11.317], [5.648, 3.805, 10.399], [1.025, 2.388, 5.548], [9.637, 4.157, 6.296], [4.038, 8.484, 5.757], [7.383, 0.137, 8.172], [5.687, 0.768, 6.363], [2.586, 2.984, 11.949], [5.162, 5.094, 11.231], [9.67, 6.514, 10.579], [10.448, 8.305, 8.838], [4.65, 1.027, 9.53], [8.448, 4.313, 10.15], [1.365, 6.654, 7.486], [8.922, 6.267, 7.916], [7.806, 7.991, 9.684], [2.42, 7.923, 9.766], [2.509, 8.99, 5.863], [7.377, 8.013, 12.33], [2.26, 10.498, 5.338], [9.68, 9.891, 13.897], [4.19, 7.248, 8.134], [8.236, 1.189, 9.04], [9.948, 6.637, 5.57], [6.011, 10.142, 7.504], [7.526, 5.428, 5.876], [3.983, 7.369, 9.74], [5.747, 3.474, 6.278], [4.233, 10.23, 14.488], [4.978, 2.168, 6.817], [1.804, 8.608, 13.495], [0.224, 4.406, 11.538], [4.911, 2.234, 8.46], [9.001, 5.64, 6.425], [5.219, 8.207, 10.458], [5.216, 6.1, 6.238], [1.629, 1.094, 7.762], [2.032, 1.668, 11.17], [0.963, 3.523, 7.925], [7.411, 7.522, 13.906], [9.197, 7.252, 9.198], [2.302, 6.33, 16.396], [9.668, 0.091, 15.369], [6.73, 7.646, 10.874], [3.906, 5.93, 10.548], [4.976, 4.652, 12.745], [1.468, 0.652, 12.313], [6.573, 4.87, 8.331], [2.074, 9.091, 7.416], [5.767, 0.954, 10.679], [3.228, 1.045, 10.3], [7.275, 2.664, 12.177], [6.908, 0.226, 12.917], [7.065, 1.172, 11.633], [6.244, 4.941, 6.724], [4.938, 7.596, 6.766], [1.471, 7.997, 8.411], [6.199, 8.6, 7.038], [1.042, 6.544, 5.887], [1.518, 5.007, 5.603], [0.704, 3.779, 6.322], [9.949, 9.488, 18.701], [4.277, 0.143, 19.196], [6.346, 6.531, 21.08], [9.846, 4.008, 20.89], [5.494, 6.734, 15.884], [8.096, 5.416, 21.372], [8.092, 9.295, 22.826], [6.454, 6.065, 10.956], [6.346, 4.007, 20.888], [5.282, 8.244, 17.208], [2.846, 6.531, 21.081], [0.856, 6.882, 15.959], [4.595, 5.417, 21.372], [1.094, 0.168, 21.358], [8.099, 6.856, 22.892], [6.463, 8.56, 14.786], [9.845, 1.288, 21.072], [6.547, 6.142, 14.211], [6.594, 2.987, 17.826], [8.253, 0.059, 19.022], [5.25, 4.757, 16.521], [4.593, 9.296, 22.83], [4.596, 6.856, 22.895], [1.074, 0.074, 19.217], [6.343, 9.259, 20.876], [4.594, 4.042, 22.841], [9.846, 6.534, 21.07], [4.593, 1.6, 22.886], [9.846, 9.262, 20.874], [6.346, 8.006, 22.462], [2.685, 1.22, 18.456], [3.524, 6.773, 15.414], [2.846, 9.257, 20.876], [9.407, 6.753, 16.544], [7.624, 1.292, 17.581], [3.062, 1.541, 16.378], [10.092, 9.714, 16.653], [1.094, 5.416, 21.371], [9.846, 8.004, 22.457], [1.096, 4.043, 22.843], [1.095, 1.6, 22.888], [1.361, 2.829, 18.669], [2.846, 8.005, 22.463], [2.845, 1.283, 21.07], [7.26, 6.293, 17.049], [6.167, 0.167, 14.733], [9.846, 2.75, 22.47], [6.345, 2.749, 22.468], [2.343, 4.714, 16.686], [6.872, 3.988, 13.588], [8.094, 4.042, 22.844], [0.992, 5.274, 19.296], [2.844, 4.007, 20.887], [8.81, 7.374, 14.693], [5.831, 0.834, 16.712], [4.594, 0.167, 21.356], [1.091, 6.855, 22.892], [6.345, 1.284, 21.074], [6.467, 4.927, 18.364], [10.013, 3.268, 15.649], [8.095, 1.6, 22.89], [2.797, 4.553, 18.656], [2.719, 6.814, 17.931], [0.836, 3.934, 14.279], [9.623, 7.643, 18.271], [1.094, 9.295, 22.828], [10.072, 3.92, 18.817], [8.095, 0.17, 21.357], [2.732, 9.659, 17.364], [9.318, 2.394, 17.523], [4.924, 2.7, 16.49], [2.845, 2.749, 22.466], [4.669, 5.397, 19.22], [8.111, 0.526, 15.679], [3.925, 2.854, 18.341], [8.408, 5.127, 12.666], [8.295, 3.525, 14.938], [0.426, 9.36, 12.388], [0.153, 1.364, 15.276], [9.905, 4.839, 16.96], [2.476, 10.279, 15.368], [8.259, 4.951, 19.241], [1.808, 4.678, 12.749], [3.945, 8.49, 18.665]]}, "structure_after_r2SCAN": {"cell_angstrom": [10.5, 10.5, 28.0], "elements": "O O Si O Si O O O O O Si Si O O O O O O O Si O O Si O O O O O Si O O O O Si O Si O Si O O Si O O O Si O O O Si O Si Si Si Si Si O O O O O O O O O Si Si Si Si O Si O Si Hf O O O Hf Hf O O O O O O Hf Hf O O O O O O O O O O O O O O O Hf Hf O O Hf Hf O O Hf Hf O O O Hf O O Hf Hf Hf O Hf O O O O O Hf O O Hf Hf O Hf O O O O Hf Hf O O Hf Hf O O O O O Po O O Po O Po Po", "tags": "000100110111100000111011001101010000010101100100101111111100111110000000112212212121222121111221222222112111122221221122112121122211211112121112111111111111", "positions_angstrom": [[3.497, 2.172, 6.203], [4.709, 10.22, 8.53], [0.591, 2.062, 8.565], [7.344, 2.496, 8.911], [2.102, 1.363, 6.213], [1.678, 7.81, 5.105], [0.832, 1.986, 10.149], [5.804, 2.487, 14.511], [9.574, 1.588, 8.221], [8.375, 0.761, 10.604], [7.035, 3.916, 9.525], [9.303, 5.115, 11.255], [5.662, 3.841, 10.393], [1.025, 2.388, 5.548], [9.637, 4.157, 6.296], [4.038, 8.484, 5.757], [7.383, 0.137, 8.172], [5.687, 0.768, 6.363], [2.555, 2.934, 12.013], [5.169, 5.135, 11.208], [9.649, 6.58, 10.571], [10.448, 8.305, 8.838], [4.662, 1.028, 9.53], [8.483, 4.35, 10.096], [1.365, 6.654, 7.486], [8.922, 6.267, 7.916], [7.777, 8.007, 9.598], [2.411, 7.93, 9.767], [2.509, 8.99, 5.863], [7.435, 8.096, 12.222], [2.26, 10.498, 5.338], [9.736, 9.995, 13.782], [4.19, 7.248, 8.134], [8.236, 1.189, 9.04], [9.948, 6.637, 5.57], [6.011, 10.142, 7.504], [7.526, 5.428, 5.876], [3.972, 7.386, 9.732], [5.747, 3.474, 6.278], [4.309, 10.277, 14.37], [4.978, 2.168, 6.817], [1.749, 8.495, 13.362], [0.325, 4.499, 11.401], [4.911, 2.234, 8.46], [9.001, 5.64, 6.425], [5.205, 8.225, 10.44], [5.216, 6.1, 6.238], [1.629, 1.094, 7.762], [2.037, 1.639, 11.171], [0.963, 3.523, 7.925], [7.503, 7.598, 13.788], [9.184, 7.272, 9.17], [2.411, 6.49, 16.267], [9.753, 0.227, 15.23], [6.729, 7.684, 10.814], [3.9, 5.942, 10.526], [4.955, 4.7, 12.719], [1.51, 0.546, 12.253], [6.573, 4.87, 8.331], [2.074, 9.091, 7.416], [5.788, 0.959, 10.67], [3.248, 1.063, 10.29], [7.311, 2.716, 12.092], [6.989, 0.273, 12.883], [7.105, 1.206, 11.599], [6.244, 4.941, 6.724], [4.938, 7.596, 6.766], [1.471, 7.997, 8.411], [6.199, 8.6, 7.038], [1.042, 6.544, 5.887], [1.518, 5.007, 5.603], [0.704, 3.779, 6.322], [10.05, 9.631, 18.555], [4.381, 0.268, 19.007], [6.473, 6.691, 20.904], [9.973, 4.168, 20.714], [5.598, 6.862, 15.757], [8.223, 5.576, 21.196], [8.219, 9.455, 22.65], [6.464, 6.104, 10.954], [6.473, 4.167, 20.712], [5.417, 8.36, 17.114], [2.973, 6.691, 20.906], [0.962, 7.061, 15.872], [4.722, 5.577, 21.196], [1.221, 0.328, 21.182], [8.226, 7.016, 22.716], [6.575, 8.63, 14.696], [9.972, 1.448, 20.896], [6.626, 6.228, 14.07], [6.695, 3.126, 17.67], [8.372, 0.216, 18.868], [5.342, 4.873, 16.369], [4.72, 9.456, 22.654], [4.723, 7.015, 22.719], [1.2, 0.201, 19.042], [6.47, 9.419, 20.701], [4.721, 4.202, 22.665], [9.973, 6.694, 20.894], [4.72, 1.76, 22.711], [9.973, 9.422, 20.699], [6.473, 8.166, 22.287], [2.78, 1.355, 18.302], [3.63, 6.935, 15.284], [2.973, 9.417, 20.7], [9.513, 6.887, 16.402], [7.721, 1.439, 17.445], [3.122, 1.648, 16.191], [10.245, 9.882, 16.508], [1.222, 5.576, 21.195], [9.973, 8.164, 22.281], [1.223, 4.202, 22.667], [1.222, 1.76, 22.713], [1.476, 2.971, 18.507], [2.973, 8.165, 22.287], [2.972, 1.443, 20.895], [7.365, 6.4, 16.888], [6.233, 0.232, 14.68], [9.973, 2.91, 22.294], [6.472, 2.909, 22.293], [2.457, 4.868, 16.53], [6.912, 4.05, 13.509], [8.221, 4.202, 22.669], [1.108, 5.431, 19.112], [2.971, 4.167, 20.711], [8.929, 7.455, 14.512], [5.908, 0.958, 16.611], [4.721, 0.327, 21.18], [1.218, 7.015, 22.716], [6.472, 1.443, 20.898], [6.593, 5.051, 18.229], [10.055, 3.395, 15.512], [8.222, 1.76, 22.715], [2.916, 4.706, 18.493], [2.851, 6.969, 17.798], [0.876, 4.142, 14.172], [9.665, 7.804, 18.115], [1.221, 9.455, 22.653], [10.199, 4.07, 18.663], [8.222, 0.33, 21.181], [2.827, 9.76, 17.174], [9.421, 2.529, 17.388], [5.012, 2.838, 16.361], [2.972, 2.909, 22.29], [4.79, 5.555, 19.044], [8.194, 0.626, 15.572], [4.026, 2.979, 18.181], [8.496, 5.116, 12.614], [8.293, 3.58, 14.881], [0.404, 9.312, 12.3], [0.221, 1.511, 15.094], [10.01, 4.978, 16.794], [2.561, 10.391, 15.232], [8.389, 5.096, 19.071], [1.887, 4.718, 12.625], [4.053, 8.637, 18.521]]}, "run_times": ["melt and quench of 2 cells with the learned potential PET-MAD, 64 runs (156 atoms): 1,996 to 5,693 s each on 4 vCPUs (AMD EPYC, Intel Xeon).", "r²SCAN relaxation, 128 runs (156 atoms): 351 to 2,498 s each on 16 vCPUs (AMD EPYC, Intel Xeon).", "HSE06 single point, 4 runs (156 atoms): 860 to 1,402 s each on 16 vCPUs (AMD EPYC, Intel Xeon)."]}